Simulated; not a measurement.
{"formula": "K3Y2HfS6", "space_group": "C2/m", "property": "orbital make-up of the electronic states", "method": {"name": "r²SCAN, with Löwdin's projections of the states", "program": "our DFT code", "known_error": "In our tests on 61 crystals, our DFT code and VASP agreed within 0.05 eV on a centre and 1 point on a share nine times in ten, but another choice of orbitals often changes a share by 10 to 60% of itself, and typically moves a centre by 0.1 eV, or by 0.3 for an early metal's d and 0.7 for a metal's p."}, "notes": ["Our DFT code projects the states on free atoms' orbitals, made orthogonal by Löwdin's method, and our own script averages over energy, so counts and shares are approximate.", "A shell's centre is the mean energy of the middle 80% of its filled states, over all its element's atoms, and its marks are the means around their 10% and 90% points. Its count includes its share of the bonds, so a formally empty shell has one too.", "Energies are from the Fermi level, and states are counted down to −17 eV. A shell may have gaps between its marks, so its centre is a mean and needn't be a level. Weight in a distant band can pull a mark far out, and the centre too.", "Densities of states are of both spins, and are converged to about 5%, except beside narrow peaks and in dips. Those at the Fermi level are averaged over about 0.1 eV, so beside a steep edge they take in its tail.", "The empty d shell of K isn't projected on, though those of Ca, Sr and Ba are. So the other atoms' figures take in part of that weight, and can read up to about a fifth higher than they would beside one of those three.", "The rest of the states lies in shells that aren't named, such as most elements' outer s, or in no orbital, as between the atoms. Most metals' empty p shells aren't projected on, so their neighbours' counts and shares take in part of that weight.", "The d shell of Y is wide enough to take in part of the neighbours' states, so its weight in the filled states and at the Fermi level can be too high.", "These states are calculated without spin–orbit coupling, which would split Hf 5d."], "structure": {"cell": {"a": 6.803, "b": 11.782, "c": 7.671, "beta": 107.23}, "sites": [["K", "2a", 0, 0, 0], ["K", "4g", 0, 0.3297, 0], ["Y", "4h", 0, 0.1663, 0.5], ["Hf", "2d", 0, 0.5, 0.5], ["S", "4i", 0.2513, 0, 0.7023], ["S", "8j", 0.2255, 0.3417, 0.7015]], "relaxed_in": "r²SCAN", "starting_structure": "a calculated one from the Alexandria database"}, "values": {"filled_shells": {"K 3p": {"electrons_per_atom": 6.0, "centre_eV": -15.7, "lower_mark_eV": -15.9, "upper_mark_eV": -15.3}, "Y 4d": {"electrons_per_atom": 1.8, "centre_eV": null, "lower_mark_eV": null, "upper_mark_eV": -1.6}, "Hf 5d": {"electrons_per_atom": 2.6, "centre_eV": null, "lower_mark_eV": null, "upper_mark_eV": -1.3}, "S 3p": {"electrons_per_atom": 4.9, "centre_eV": -4.47, "lower_mark_eV": -5.7, "upper_mark_eV": -3.4}}, "states_at_the_fermi_level_per_eV_per_atom": 0.35, "mean_states_per_eV_per_atom_in_ranges_from_the_fermi_level": {"−1.5 to 0 eV": 0.055, "−0.3 to 0 eV": 0.25, "0 to 0.3 eV": 0.4, "0 to 1.5 eV": 0.47}, "shares_at_the_fermi_level_percent": {"Y 4d": 39, "Hf 5d": 36, "S 3p": 11, "the rest": 14}, "states_at_the_fermi_level_per_eV_per_atom_of_its_element": {"Y 4d": 0.82, "Hf 5d": 1.5, "S 3p": 0.078}}, "ground_state": {"method": "r²SCAN", "program": "our DFT code", "energy_above_hull_meV_per_atom": 34, "magnetic_order": "none"}, "notes_on_the_results": {"notes": ["Part of Y 4d lies far down, among the s bands, which pull its lower mark down to −13.6 eV, and can pull its centre too, which comes out at −5.42 eV, so neither is given as a value.", "Part of Hf 5d lies far down, among the s bands, which pull its lower mark down to −12.2 eV, and can pull its centre too, which comes out at −5.30 eV, so neither is given as a value.", "Within 1.5 eV of the Fermi level the density of states, per eV and atom and averaged over about 0.1 eV, is highest (0.76) at +1.35 eV. Unaveraged, it is under 0.002, as in a gap or a very light band, from about −2.83 to −0.43 eV.", "The remaining notes are on the crystal's structure and ground state.", "The ground state's Fermi level lies about 0.4 eV above a gap of about 2.4 eV, with 1 electron between them for every 12 atoms."]}, "run_times": {"this_property": ["Our DFT code, r²SCAN single point with density of states (12 atoms, 180 k-points, 1,296-point k-mesh for the density of states): 66 s on 16 vCPUs (Intel Xeon)."]}}